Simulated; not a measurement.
{"formula": "NaBi3O4Cl2", "space_group": "Amm2", "property": "band gap", "method": {"name": "HSE06, without phonons or spin–orbit coupling, but for the values that name the coupling", "program": "dft", "known_error": "In our tests on 56 compounds of Tl, Pb or Bi, HSE06 without spin–orbit coupling missed the measured gap by 0.5 eV on average, and was usually too wide."}, "notes": ["HSE06's band edges were sought on its k-mesh, at points where the ground state's bands lie at or near their edges, and where its own levels pointed to a narrower gap. So a place that symmetry doesn't fix is usually taken from those bands, and is only rough.", "The change that spin–orbit coupling makes to the gap is from HSE06 made self-consistent with it.", "In our tests on 16 gaps under 4 eV, HSE06 with the coupling was 0.2 eV narrower than measured on average, and it can be 1 eV narrower in an ionic crystal.", "Coordinates of k are in the reciprocal axes of the conventional cell."], "values": {"band_gap_eV": 3.53, "gap_type": "indirect", "valence_top_at": "near k = (0.5, 0.39, 1)", "conduction_bottom_at": "Γ", "least_direct_gap_eV": 3.78, "least_direct_gap_at": "Γ", "band_gap_with_spin_orbit_eV": 3.11, "least_direct_gap_with_spin_orbit_eV": 3.53}, "measured": ["Measured on NaBi3O4Cl2 (alloy, I4/mmm): band gap 3.04 eV (UV-vis diffuse reflectance)."], "structure": {"cell": {"a": 5.503, "b": 5.513, "c": 12.218}, "sites": [["Na", "2a", 0, 0, 0], ["Bi", "2a", 0, 0, 0.3071], ["Bi", "2b", 0.5, 0, 0.492], ["Bi", "2b", 0.5, 0, 0.808], ["O", "8f", 0.2572, 0.2419, 0.3969], ["Cl", "2a", 0, 0, 0.6522], ["Cl", "2b", 0.5, 0, 0.1423]], "relaxed_in": "r²SCAN", "starting_structure": "a calculated one from the Materials Project"}, "ground_state": {"method": "r²SCAN", "program": "dft", "energy_above_hull_meV_per_atom": 0, "band_gap_eV": 2.98, "band_gap_with_spin_orbit_eV": 2.55, "magnetic_order": "none"}, "run_times": {"this_property": ["HSE06 single point with band energies, 2 runs (10 atoms): 9 s (3×3×3 k-mesh, bands at 3 k-points) and 57 s (48 k-points, bands at 5 k-points) on 16 vCPUs.", "HSE06+SOC single point with band energies (10 atoms, 3×3×3 k-mesh, bands at 3 k-points): 66 s on 16 vCPUs (AMD EPYC).", "Together these used 35 vCPU-minutes."]}}